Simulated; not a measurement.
{"material": "Pm-3m PrHg(110) on P6₃/mcm Hf₅Al₃N(10-10)", "family": "joints between two conductors", "design": {"substrate": "Hf5Al3N", "film": "PrHg", "fit": 1}, "method": "One abrupt interface between two stoichiometric slabs in vacuum, at 0 K, with the film strained to the substrate. Indices are on the axes of each space group's standard setting. Each crystal was relaxed beforehand in r²SCAN+rVV10 in VASP. The learned potential PET-MAD ranked its faces and endings, and with D3 chose the arrangement, and but for magnetic metals and some other magnets set the film's thinning and inner displacements and each slab's far face, which DFT holds as they are. r²SCAN+rVV10 in our DFT code (PAW, 480 eV, dipole correction) relaxed up to 6 Å on each side of the interface, and the same atoms of each slab alone, for up to three pairs of endings. The values are those of the pair with the highest work of separation less the cost of its two cuts, which is the potential's less what the bare slabs gain in DFT.", "check_against_measurements": {"summary": "The works were compared with published values for 30 pairs. The 6 pairs of solid elements, whose values rest on estimated surface energies, were 0.27 J/m² off (root mean square), but the 24 of a metal on a carbide, nitride or boride, mostly measured as liquid drops and then raised by 28% (the median by which the solid metals' calculated surface energies exceed their liquids' measured surface tensions), were 1.3 J/m² too high on average, and their differences hardly beat predicting none (1.15 against 1.26 J/m²). The work functions of 41 faces, nearly all of elements, were 0.31 eV off, and 0.11 eV too low on average. Works between other compounds, and the distance, are unchecked. About a fifth of the library was added after this comparison: most of its magnets, ordered alloys and semimetals, every crystal of over 24 atoms, and those with Pr, Nd or a noble gas.", "properties": {"work of separation": {"bar": "missed, with an error in a change of 1.18 J/m², against a bar of 0.45 and 1.44 for predicting no change", "least_change_taken_as_resolved": "1.45 J/m²"}, "contact potential": {"bar": "missed, with an error in a change of 0.41 eV, against a bar of 0.30 and 0.82 for predicting no change", "least_change_taken_as_resolved": "0.45 eV"}}}, "warnings": ["The 4f electrons of Pr are held in the core, as for a trivalent atom, by pslibrary's PAW files with an added f projector that was set by agreement with VASP.", "Nothing tests how far the two crystals would react in time, or whether this interface could be grown. Other faces, endings or oxygen contents can give very different values."], "substrate": {"formula": "Hf5Al3N", "space_group": "P6_3/mcm", "lattice_lengths_A": [8.031, 8.031, 5.629], "face": "(10-10)", "cells_in_the_ending": 1, "outer_planes_before_relaxing": "Al₂, Hf₂ at 0.5 Å, Hf₂ at 1.2 Å, Hf₂Al₂N₂ at 2.8 Å", "on_the_relaxed_bare_face": "each element's outermost atom lies at a depth of 0.0 Å for Al, 0.6 Å for Hf and 2.9 Å for N", "bare_work_function_eV": 4.72}, "film": {"formula": "PrHg", "space_group": "Pm-3m", "lattice_lengths_A": [3.825, 3.825, 3.825], "face": "(110)", "cells_in_the_ending": 1, "outer_planes_before_relaxing": "PrHg, PrHg at 2.7 Å", "on_the_relaxed_bare_face": "each element's outermost atom lies at a depth of 0.0 Å for Pr and 0.0 Å for Hg", "note": "The lattice lengths are the unstrained crystal's, and the bare levels the strained film's.", "bare_work_function_eV": 3.29}, "fit": "2 cells of PrHg(110) on 1 of Hf₅Al₃N(10-10), with [1-10] along [0001], in 45.2 Å² and 56 atoms; the film is strained by +5.0% and +4.0% in the plane and −4.7% along its normal", "values": {"work_of_separation_J_per_m2": 2.27, "shortest_distance_across_A": 2.73, "contact_potential_eV": -1.43}, "standard_errors": {}, "definitions": {"work_of_separation_J_per_m2": "The energy to part the interface into two relaxed slabs, with the film still strained.", "shortest_distance_across_A": "The shortest distance between an atom of the substrate and one of the film.", "contact_potential_eV": "The film's work function less the substrate's, on the bare faces that join."}, "search": ["the learned potential PET-MAD, with D3's dispersion, relaxed 32 placings, and has a work of separation of 2.48 J/m² for this one", "Hf₅Al₃N ends, before relaxing and in one cell of its face, in Al₂, Hf₂ at 0.5 Å, Hf₂ at 1.2 Å, Hf₂Al₂N₂ at 2.8 Å", "PrHg ends, before relaxing and in one cell of its face, in PrHg, PrHg at 2.7 Å", "the potential has no spin, and was given La in place of Pr"], "other_endings": [], "bonding": "shortest distance across 2.73 Å (Hg–Al, the film's atom first); contacts within 1.17 times their covalent radii and 0.7 Å of both atoms' shortest: Hg–Al 2.2 per nm² at 2.73 Å, Pr–Al 8.8 per nm² at 3.04–3.41 Å, Hg–Hf 6.6 per nm² at 3.05–3.16 Å, Pr–Hf 6.6 per nm² at 3.29–3.51 Å", "structure": {"cell_A": [[5.629, 0.0, 0.0], [0.0, 8.031, 0.0], [0.0, 0.0, 40.32]], "symbols": "Al Al Hf Hf Hf Hf Hf Hf Al Al N N Hf Hf Hf Hf Al Al Al Al Hf Hf Hf Hf Hf Hf Al Al N N Hf Hf Hf Hf Al Al Pr Hg Pr Hg Pr Hg Pr Hg Pr Hg Pr Hg Pr Hg Pr Hg Pr Hg Pr Hg", "substrate_atoms": 36, "positions_from_the_learned_potential_A": [[4.22, 5.57, 7.43], [1.41, 2.46, 7.43], [0.0, 0.0, 8.01], [2.82, 0.0, 8.01], [1.41, 4.93, 8.82], [4.22, 3.1, 8.82], [4.22, 5.83, 10.32], [1.41, 2.2, 10.32], [4.22, 0.77, 10.34], [1.41, 7.26, 10.34], [0.0, 4.01, 10.36], [2.82, 4.01, 10.35], [4.22, 3.11, 11.93], [1.41, 4.92, 11.93], [0.0, 0.0, 12.66], [2.81, 0.0, 12.66], [1.41, 2.39, 13.15], [4.22, 5.64, 13.15], [4.22, 1.62, 14.49], [1.41, 6.41, 14.49], [0.0, 4.02, 14.98], [2.81, 4.02, 14.98], [1.41, 0.92, 15.72], [4.23, 7.12, 15.69], [4.23, 1.82, 17.29], [1.4, 6.22, 17.33], [4.23, 4.76, 17.31], [1.4, 3.26, 17.34], [0.01, 0.01, 17.27], [2.8, 0.01, 17.26], [4.22, 7.1, 18.75], [1.42, 0.94, 18.83], [5.59, 4.04, 19.71], [2.81, 4.1, 19.67], [1.3, 6.58, 20.21], [4.22, 1.54, 20.08], [4.07, 6.99, 32.87], [1.25, 0.97, 32.89], [1.25, 6.99, 30.28], [4.06, 0.97, 30.33], [4.06, 6.99, 27.63], [1.25, 0.97, 27.63], [1.17, 7.03, 24.74], [3.98, 0.77, 25.03], [4.04, 6.91, 22.03], [1.13, 1.15, 21.95], [4.07, 2.97, 32.87], [1.25, 4.98, 32.89], [1.25, 2.98, 30.28], [4.06, 4.98, 30.33], [4.06, 2.97, 27.63], [1.25, 4.98, 27.63], [1.18, 2.95, 25.01], [3.94, 5.2, 25.03], [3.97, 2.97, 22.78], [1.24, 4.78, 22.34]], "relaxed_positions_A": [[4.22, 5.57, 7.43], [1.41, 2.46, 7.43], [0.0, 0.0, 8.01], [2.82, 0.0, 8.01], [1.41, 4.93, 8.82], [4.22, 3.1, 8.82], [4.22, 5.83, 10.32], [1.41, 2.2, 10.32], [4.22, 0.77, 10.34], [1.41, 7.26, 10.34], [0.0, 4.01, 10.36], [2.82, 4.01, 10.35], [4.22, 3.11, 11.93], [1.41, 4.92, 11.93], [0.0, 0.0, 12.66], [2.81, 0.0, 12.66], [1.41, 2.39, 13.15], [4.22, 5.64, 13.15], [4.22, 1.62, 14.49], [1.41, 6.41, 14.49], [0.0, 4.02, 14.98], [2.81, 4.02, 14.98], [1.41, 0.92, 15.72], [4.23, 7.11, 15.69], [4.22, 1.81, 17.29], [1.41, 6.2, 17.31], [4.22, 4.74, 17.31], [1.4, 3.27, 17.34], [0.01, -0.0, 17.29], [2.8, -0.01, 17.29], [4.22, 7.08, 18.74], [1.41, 0.93, 18.82], [5.61, 4.08, 19.73], [2.83, 4.09, 19.69], [1.37, 6.57, 20.25], [4.22, 1.56, 20.11], [4.11, 7.08, 32.74], [1.29, 1.06, 32.76], [1.3, 7.09, 30.15], [4.11, 1.06, 30.2], [4.11, 7.08, 27.5], [1.29, 1.06, 27.5], [1.12, 7.17, 24.7], [3.9, 0.9, 24.99], [4.12, 7.0, 22.03], [1.22, 1.23, 21.95], [4.11, 3.06, 32.74], [1.29, 5.08, 32.76], [1.3, 3.07, 30.15], [4.11, 5.08, 30.2], [4.11, 3.07, 27.5], [1.29, 5.08, 27.5], [1.16, 3.1, 25.01], [3.79, 5.33, 24.93], [4.09, 3.08, 22.73], [1.32, 4.84, 22.36]], "largest_force_eV_per_A": 0.035}, "run_times": ["structure search with the learned potential PET-MAD and D3 (56 atoms): 84 s on 16 vCPUs (Intel Xeon).", "r²SCAN+rVV10 relaxation of a slab in our DFT code, 3 runs (20 to 56 atoms): 27 to 92 s each on 16 vCPUs (AMD EPYC).", "r²SCAN+rVV10 single point of a slab in our DFT code, 3 runs (20 to 56 atoms): 32 to 106 s each on 16 vCPUs (AMD EPYC)."]}